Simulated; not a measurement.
{"material": "amorphous Sb₂₂Te₅₉Se₁₉", "nominal_atomic_percent": {"Sb": 22.0, "Se": 19.0, "Te": 59.0}, "how_its_cells_were_made": "A learned potential (a NEP) cooled 6 melts of about 100 atoms (starting temperature 1200 K) at 0.7 K/ps, under 0.3 GPa, and another, PET-MAD, annealed them. VASP, in r²SCAN+rVV10 without spin, then relaxed each glass's atoms and volume at 0 K. The melts were cooled under a load, which was chosen to bring six trial glasses near their measured densities. So fast a quench leaves more disorder than a real glass has, and the composition may really crystallise or unmix.", "cell": "Number 5 of 6. One cell's values scatter about the glass's.", "atoms_in_the_cell": {"Sb": 22, "Se": 19, "Te": 59}, "structure": {"method": "A learned potential's quench, last relaxed in r²SCAN+rVV10 by our DFT code.", "cubic_cell_side_angstrom": 15.008, "positions_angstrom": {"Sb": [[8.28, 12.87, 4.89], [4.8, 14.32, 6.74], [10.86, 1.32, 5.69], [14.67, 5.65, 1.69], [7.83, 11.54, 0.27], [6.01, 3.18, 8.81], [3.23, 5.44, 4.09], [5.29, 8.44, 1.65], [1.49, 8.94, 3.04], [2.14, 8.69, 7.06], [14.59, 11.03, 10.27], [5.72, 9.49, 12.09], [14.68, 0.15, 4.18], [10.7, 10.57, 12.58], [11.47, 12.36, 2.25], [14.19, 11.61, 6.07], [2.25, 2.49, 6.81], [0.5, 0.02, 9.66], [5.74, 10.29, 6.58], [10.59, 4.5, 3.09], [4.51, 12.9, 2.93], [9.91, 14.09, 11.45]], "Se": [[3.89, 8.51, 4.12], [2.25, 14.91, 6.4], [12.16, 12.79, 12.33], [12.21, 14.3, 4.59], [12.89, 9.81, 8.52], [11.41, 1.32, 10.42], [14.5, 2.3, 7.38], [8.61, 8.51, 10.73], [8.49, 11.77, 12.24], [6.97, 9.03, 14.34], [1.97, 3.1, 4.29], [9.19, 14.56, 6.65], [0.31, 12.64, 3.9], [14.77, 9.26, 5.16], [0.69, 6.5, 3.96], [11.16, 3.73, 0.63], [3.83, 11.92, 5.81], [5.98, 14.63, 4.29], [5.2, 2.29, 6.51]], "Te": [[12.09, 6.93, 11.73], [13.12, 3.51, 4.08], [0.41, 2.7, 0.24], [4.25, 2.39, 12.68], [13.05, 14.02, 8.44], [3.63, 5.59, 0.85], [14.08, 9.13, 14.0], [0.86, 8.62, 11.07], [10.32, 2.97, 12.12], [7.17, 4.57, 14.89], [13.55, 5.08, 13.13], [10.75, 10.98, 4.75], [0.03, 12.95, 0.0], [3.06, 10.07, 13.14], [11.84, 7.36, 4.63], [12.54, 7.48, 1.85], [9.18, 2.11, 3.61], [8.88, 9.32, 8.29], [1.29, 7.41, 0.06], [10.88, 7.3, 7.73], [3.44, 10.68, 0.8], [12.5, 14.26, 14.66], [9.15, 5.52, 6.38], [8.96, 3.27, 8.0], [6.94, 10.5, 2.85], [1.35, 11.46, 8.06], [7.67, 6.06, 10.95], [1.31, 0.61, 13.6], [1.77, 13.19, 11.38], [3.26, 2.38, 10.06], [5.88, 14.4, 11.49], [14.12, 10.65, 1.31], [6.28, 1.07, 0.46], [4.53, 8.83, 8.73], [5.24, 13.52, 0.15], [7.3, 0.67, 9.52], [0.28, 7.3, 8.71], [10.68, 5.04, 10.17], [6.29, 4.44, 4.64], [7.16, 3.2, 12.29], [14.1, 1.29, 11.87], [3.18, 5.77, 6.93], [7.38, 6.25, 2.68], [4.4, 12.67, 9.86], [9.36, 8.61, 3.92], [8.95, 13.79, 2.25], [13.44, 1.23, 1.73], [9.73, 5.5, 14.46], [2.49, 14.92, 2.18], [2.47, 4.56, 13.51], [13.57, 4.56, 6.67], [4.19, 2.05, 2.17], [5.96, 6.29, 6.82], [0.11, 3.87, 11.18], [5.01, 6.8, 11.79], [11.23, 11.77, 8.77], [10.45, 10.22, 0.49], [6.99, 12.05, 8.39], [9.48, 0.28, 13.9]]}}, "density": {"method": "The volume that VASP's r²SCAN+rVV10 gave after the learned potential's quench.", "known_error": "It was about 4% under the measured density in 32 chalcogenide glasses and films.", "g_per_cm3": 5.75}, "thermal_conductivity": {"method": "Calculated by the harmonic theory of Allen and Feldman, in r²SCAN+rVV10 without spin, by our plane-wave PAW DFT code. That relaxed the cell's atoms again at its volume, to 0.003 eV/Å, and found its force constants by perturbation theory, at 300 eV and Γ. They were interpolated to 4×4×4 wavevectors, with the long-ranged forces of the Born charges. A mode's diffusivity sums its couplings to the others by the heat flux, and we gave that sum's delta function a Gaussian's standard deviation of 0.27 meV, which is four spacings of the lower half of the modes. The modes have Bose–Einstein statistics, and the structure is frozen at every temperature. Anharmonicity, the long free paths of sound waves, any electrons' heat and a film's interfaces are left out.", "known_error": "It usually reads low, and it failed its check on changes. For about 35 chalcogenide glasses and films at room temperature, it gave a median of about 0.75 of the measured value, and 0.6 to 1.15 for eight in ten. Most bulk selenides read about 0.7, as did Ge₂Sb₂Te₅, the best-measured film, while one laboratory's films and two Te-rich glasses mostly read high. It followed the changes among bulk Ge–Ga–Se glasses, but among like tellurides it did worse than assuming none. Other temperatures are unchecked, and many such glasses soften or crystallise below 600 K.", "cautions": ["Some of these results are doubtful; see the notes after them."], "at_300_k_w_per_m_k": 0.162, "along_x_y_and_z_at_300_k_w_per_m_k": [0.168, 0.18, 0.14], "by_temperature_w_per_m_k": {"100 K": 0.152, "150 K": 0.158, "200 K": 0.161, "250 K": 0.162, "300 K": 0.162, "400 K": 0.163, "500 K": 0.163, "600 K": 0.164}, "notes_on_the_results": {"cautions": ["In this cell, some interpolated modes away from Γ are imaginary, and are left out."]}}, "dielectric_response": {"method": "Perturbation theory in r²SCAN+rVV10 by our DFT code, on one shifted k-point, with the ions' part from the harmonic modes at Γ. One soft mode can dominate that part in a cell.", "known_error": "These weren't checked against measurements, and defect levels in a quenched cell's gap can inflate them. In 99 chalcogenide cells the electronic constant was a median 6% above that of a method in VASP, and the static one 9%. In this cell, the program warned that the k-points may be too few for this response.", "electronic_dielectric_constant": 20.1, "static_dielectric_constant": 69.0, "mean_born_charges_e": {"Sb": 3.8, "Se": -2.62, "Te": -0.57}}, "run_times": ["r²SCAN+rVV10 relaxation, perturbation theory with a field and Allen–Feldman sums in our DFT code (100 atoms): 3,411 s on 16 vCPUs (AMD EPYC)."]}